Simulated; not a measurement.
{"property": "binding energies and charge levels of a defect pair", "host": "Hf₀.₅Zr₀.₅O₂ in hafnia's polar orthorhombic form, with Hf and Zr in alternate (001) planes", "formula": "HfZrO4", "space_group": "Pc", "defect": "Mg on a site of Hf next to Si on a site of Hf", "symbol": "Mg_Hf–Si_Hf", "method": "The defects' values and the gaps are calculated by DFT, and not measured. The main ones are the hybrid HSE06's, with PBE0's and r²SCAN's beside them where those were obtained. The program is the DFT code, a plane-wave PAW code, at 420 eV, with one mean-value k-point in each supercell. In every functional the cell is held at r²SCAN's lattice, and the host's sites and the distances between them are r²SCAN's. At each charge r²SCAN relaxed many starts in the small cell (sites, bonds made or broken, spins and random moves), and the best of those in the main cell. HSE06 then relaxed the best few at the charges that might be stable, with further starts where a carrier might settle on one atom. PBE0, whose gap is wider, relaxed HSE06's lowest states again. Charged cells have Kumagai and Oba's correction (Phys. Rev. B 89, 195205), by our own code, with the static permittivity. Band edges are the perfect crystal's in the same functional, a hybrid's from a coarse mesh plus r²SCAN's change to a fine one, and they aren't shifted to the measured gap. As a check of the size, r²SCAN's lowest structures were relaxed again in the large cell. There is no spin–orbit coupling, dispersion term or vibrational energy. Each run's spin is collinear and fixed. Open shells with no net spin were tried only on dangling bonds in a covalent crystal, or where some moments had turned over by themselves. Holes on separate anions were mostly tried only with parallel spins, so their net spin is undecided.", "known_error": "Against 60 measured levels of pairs, most of them in Si and none a deep one in an oxide, this method's HSE06 missed by 0.09 eV on average and by at most 0.42, so close levels or spins may be in the wrong order, and 14 of the 60 came out metastable or at or beyond a band's edge. Against 18 measured binding energies HSE06 missed by 0.21 eV on average and by at most 0.74, nearly always binding too strongly. Other functionals' values weren't checked against measurements. Levels in wide-gap oxides and nitrides are probably less sure, since they move with the share of exact exchange. The large cell moved about 95% of r²SCAN's levels and bindings by 0.09 eV or less, though it tends to move a layered host's further. Searching 61 defects again, with three times the random moves, found a lower state in HSE06 for 5 of them, by 0.2 to 0.5 eV, and at 7 of 183 stable charges.", "definitions": "The two parts are nearest neighbours of their kinds of site, and an interstitial lies beside its partner or on an atom beside it. A binding energy is the separate parts' energy less the pair's, so it's positive where they attract. At a fixed charge the parts share it in the cheapest way that their counted states allow, which may leave a hole (h⁺) or an electron (e⁻) to the crystal. At a given Fermi level each has its own stable charge, and electrons come and go at that level. A neutral defect is the lowest of its neutral state and its charged ones with their carriers given to the crystal, at the band's edge or self-trapped. Each charge has the lowest sites, shape and spin that were found for it, so a level may join states on unlike sites. Levels are thermodynamic. Stable charges, structures and unlabelled values are HSE06's. A level at or just beyond an edge is of a localised state, and may lie inside the real gap, above all where HSE06's is too narrow. Another functional's values are for the same charges, from its own valence band, and may lie outside its own gap. They're left out where no such state was obtained in it, or its lowest isn't counted. A state isn't counted if a carrier has over 30% of its weight spread on the far half of the atoms, so shallow, hydrogen-like levels are missing, and such a donor or acceptor shows as charged across the gap. Nor is one in which the host breaks down at an extreme charge, by joining its anions with more holes than the parts bring or by further atoms leaving their sites, though most that have a milder charge's shape do count, as do most pairs with v_O at +2. Such states weren't searched in full. A state's energy is its cell's less the perfect cell's, with its electrons exchanged at the valence band's top and no reservoir for its atoms. Its nearest atoms are in Å from its middle. An atom's moment is the spin in its share of the cell, which can be a neighbour's dangling bond's. A small v is a vacancy.", "notes_with_values_in_HSE06_unless_they_name_another_method": ["At charges of +5 and above the search is much less sure in this polar host. In HSE06, like defects in polar HfO₂ and Hf₀.₅Zr₀.₅O₂ differed there by up to 2 eV.", "Some of these results are doubtful; see the notes after them."], "band_gap_eV": {"HSE06": 5.58, "PBE0": 6.35, "r2SCAN": 4.47}, "binding_energies": {"at_fixed_charge": [{"reaction": "Mg_Hf(0) + Si_Hf(+1) → Mg_Hf–Si_Hf(+1)", "binding_eV": {"HSE06": 1.48, "r2SCAN": 1.57}}, {"reaction": "Mg_Hf(-1) + Si_Hf(+1) → Mg_Hf–Si_Hf(0)", "binding_eV": {"HSE06": 1.78, "PBE0": 1.78, "r2SCAN": 1.48, "r2SCAN_in_the_large_cell": 1.51}}, {"reaction": "Mg_Hf(-2) + Si_Hf(0) → Mg_Hf–Si_Hf(-2)", "binding_eV": {"HSE06": 0.62, "PBE0": 0.63, "r2SCAN": 0.54, "r2SCAN_in_the_large_cell": 0.49}}, {"reaction": "Mg_Hf(-2) + Si_Hf(-2) → Mg_Hf–Si_Hf(-4)", "binding_eV": {"HSE06": -0.05, "PBE0": -0.05, "r2SCAN": -0.05, "r2SCAN_in_the_large_cell": -0.13}}], "by_fermi_level_in_HSE06": [{"fermi_level": "the host's own trapped hole's", "reaction": "Mg_Hf(+1) + Si_Hf(+1) + e⁻ → Mg_Hf–Si_Hf(+1)", "binding_eV": {"HSE06": 1.04}}, {"fermi_level": "mid-gap", "reaction": "Mg_Hf(-2) + Si_Hf(0) → Mg_Hf–Si_Hf(-2)", "binding_eV": {"HSE06": 0.62}}, {"fermi_level": "the conduction band's bottom", "reaction": "Mg_Hf(-2) + Si_Hf(-2) → Mg_Hf–Si_Hf(-4)", "binding_eV": {"HSE06": -0.05}}], "between_neutral_defects_in_HSE06": {"binding_eV": {"HSE06": 1.79}, "with_their_carriers_in_the_crystal": []}}, "stable_charges_in_HSE06": [1, 0, -2, -4], "charge_transition_levels": [{"transition": "(+1/0)", "above_valence_band_eV": {"HSE06": 0.72, "r2SCAN": 0.1}, "below_conduction_band_in_HSE06_eV": 4.86}, {"transition": "(0/-2)", "above_valence_band_eV": {"HSE06": 1.62, "PBE0": 2.01, "r2SCAN": 0.84, "r2SCAN_in_the_large_cell": 0.88}, "below_conduction_band_in_HSE06_eV": 3.96}, {"transition": "(-2/-4)", "above_valence_band_eV": {"HSE06": 5.27, "PBE0": 5.67, "r2SCAN": 4.47, "r2SCAN_in_the_large_cell": 4.49}, "below_conduction_band_in_HSE06_eV": 0.31}], "levels_of_metastable_charges_between": [{"transition": "(0/-1)", "above_valence_band_eV": {"HSE06": 1.94, "r2SCAN": 1.04}, "below_conduction_band_in_HSE06_eV": 3.64}, {"transition": "(-1/-2)", "above_valence_band_eV": {"HSE06": 1.31, "r2SCAN": 0.64}, "below_conduction_band_in_HSE06_eV": 4.28}, {"transition": "(-2/-3)", "above_valence_band_eV": {"HSE06": 5.36, "r2SCAN": 4.43}, "below_conduction_band_in_HSE06_eV": 0.23}, {"transition": "(-3/-4)", "above_valence_band_eV": {"HSE06": 5.19, "r2SCAN": 4.51}, "below_conduction_band_in_HSE06_eV": 0.39}], "parts_alone": {"Mg_Hf": {"stable_charges_in_HSE06": [1, 0, -1, -2], "charge_transition_levels": [{"transition": "(+1/0)", "above_valence_band_eV": {"HSE06": 0.79, "r2SCAN": 0.12, "r2SCAN_in_the_large_cell": 0.16}, "below_conduction_band_in_HSE06_eV": 4.79}, {"transition": "(0/-1)", "above_valence_band_eV": {"HSE06": 1.01, "PBE0": 1.39, "r2SCAN": 0.01, "r2SCAN_in_the_large_cell": -0.02}, "below_conduction_band_in_HSE06_eV": 4.57}, {"transition": "(-1/-2)", "above_valence_band_eV": {"HSE06": 1.07, "PBE0": 1.46, "r2SCAN": 0.4, "r2SCAN_in_the_large_cell": 0.38}, "below_conduction_band_in_HSE06_eV": 4.51}]}, "Si_Hf": {"stable_charges_in_HSE06": [1, 0, -1, -2], "charge_transition_levels": [{"transition": "(+1/0)", "above_valence_band_eV": {"HSE06": 1.02, "PBE0": 1.41, "r2SCAN": 0.33, "r2SCAN_in_the_large_cell": 0.35}, "below_conduction_band_in_HSE06_eV": 4.56}, {"transition": "(0/-1)", "above_valence_band_eV": {"HSE06": 4.92, "PBE0": 5.3, "r2SCAN": 4.07, "r2SCAN_in_the_large_cell": 4.06}, "below_conduction_band_in_HSE06_eV": 0.66}, {"transition": "(-1/-2)", "above_valence_band_eV": {"HSE06": 4.96, "PBE0": 5.36, "r2SCAN": 4.28, "r2SCAN_in_the_large_cell": 4.29}, "below_conduction_band_in_HSE06_eV": 0.62}]}}, "states": [{"method": "HSE06", "charge": 1, "stable_for_fermi_levels_eV": [0.0, 0.72], "net_spin_μB": 1, "structure": "One O lies between the sites, with 1 O at 1.45 Å, 1 Mg at 1.96 Å and 1 Zr at 2.14 Å. One Mg lies 0.34 Å from a 7-fold site of Hf, with 7 O at 1.96 to 2.47 Å. One Si lies 0.45 Å from a 7-fold site of Hf, with 4 O at 1.65 to 1.69 Å. A 3-fold site of O is empty, 1.10 Å from the O, 2.33 Å from the Mg and 2.36 Å from the Si. Of the host's other atoms, these have drawn apart: Zr–O from 2.13 to 2.77 Å. Its largest moments, in μB, are 0.51 on O and 0.45 on O.", "energy_eV": {"HSE06": 28892.905}, "of_which_Kumagai_Oba_correction_eV": -0.357, "nearest_atoms": ["O 1.06 -0.07 -0.57", "Mg 0.88 1.60 0.45", "Si -1.96 -1.16 0.58", "O 2.50 0.09 -0.65", "O -2.55 0.09 -0.31", "O -1.20 -0.42 1.87", "O -3.01 -2.22 1.36", "O -0.93 -2.02 -0.45", "O -0.54 2.35 1.59", "O 2.16 2.75 1.57", "Zr 0.71 -1.30 -2.30", "O 2.02 2.69 -1.04", "O 1.45 0.32 2.16", "O -0.74 2.35 -1.02", "O -0.41 -2.85 1.53", "O 1.87 -2.51 -1.01", "O 1.52 0.31 -3.15", "O -3.52 -2.55 -1.14", "O -1.10 -0.36 -2.93", "O -3.82 0.33 2.12"], "next_state_found": {"method": "HSE06", "higher_by_eV": {"HSE06": 0.14}, "net_spin_μB": 1, "structure": "One Mg lies on a 7-fold site of Hf, with 6 O at 2.00 to 2.26 Å. One Si lies between the sites, with 4 O at 1.59 to 1.68 Å. A 7-fold site of Hf is empty, 3.99 Å from the Mg and 1.26 Å from the Si. Those two atoms are 3.04 Å apart. Of the host's other atoms, these have drawn together: O–O from 2.72 to 1.46 Å. Its largest moments, in μB, are 0.88 on O."}}, {"method": "HSE06", "charge": 0, "stable_for_fermi_levels_eV": [0.72, 1.62], "net_spin_μB": 0, "structure": "One O lies between the sites, with 1 O at 1.45 Å, 1 Mg at 1.95 Å and 1 Zr at 2.15 Å. One Mg lies 0.33 Å from a 7-fold site of Hf, with 7 O at 1.95 to 2.45 Å. One Si lies on a 7-fold site of Hf, with 4 O at 1.67 to 1.70 Å. A 3-fold site of O is empty, 1.09 Å from the O, 2.32 Å from the Mg and 2.26 Å from the Si.", "energy_eV": {"HSE06": 28893.627}, "of_which_Kumagai_Oba_correction_eV": 0, "nearest_atoms": ["O 1.04 -0.05 -0.54", "Mg 0.87 1.60 0.49", "Si -1.90 -1.21 0.46", "O 2.47 0.11 -0.61", "O -2.57 0.09 -0.35", "O -1.17 -0.41 1.76", "O -0.97 -2.03 -0.68", "O -2.95 -2.23 1.32", "O -0.54 2.38 1.62", "O 2.14 2.77 1.60", "Zr 0.63 -1.29 -2.25", "O 2.00 2.71 -1.01", "O 1.44 0.33 2.19", "O -0.76 2.38 -1.00", "O -0.38 -2.87 1.71", "O 1.84 -2.48 -0.97", "O 1.49 0.33 -3.11", "O -3.58 -2.55 -1.13", "O -1.12 -0.30 -2.99", "O -3.82 0.33 2.12"], "next_state_found": {"method": "HSE06", "higher_by_eV": {"HSE06": 0.23}, "net_spin_μB": 0, "structure": "One O lies between the sites, with 1 O at 1.45 Å, 1 Mg at 1.96 Å and 1 Zr at 2.16 Å. One Mg lies 0.32 Å from a 7-fold site of Hf, with 7 O at 1.96 to 2.43 Å. One Si lies 0.72 Å from a 7-fold site of Hf, with 4 O at 1.63 to 1.69 Å. A 3-fold site of O is empty, 1.04 Å from the O, 2.31 Å from the Mg and 2.64 Å from the Si."}}, {"method": "HSE06", "charge": -1, "stable_for_fermi_levels_eV": null, "net_spin_μB": 1, "structure": "One Mg lies on a 7-fold site of Hf, with 6 O at 2.02 to 2.41 Å. One Si lies between the sites, with 4 O at 1.59 to 1.68 Å and 1 Zr at 2.93 Å. A 7-fold site of Hf is empty, 3.96 Å from the Mg and 1.28 Å from the Si. Those two atoms are 3.02 Å apart. Its largest moments, in μB, are 0.75 on O and 0.20 on O.", "energy_eV": {"HSE06": 28895.57}, "of_which_Kumagai_Oba_correction_eV": 0.48}, {"method": "HSE06", "charge": -2, "stable_for_fermi_levels_eV": [1.62, 5.27], "net_spin_μB": 0, "structure": "One Mg lies on a 7-fold site of Hf, with 7 O at 2.04 to 2.46 Å. One Si lies between the sites, with 4 O at 1.60 to 1.69 Å and 1 Zr at 2.92 Å. A 7-fold site of Hf is empty, 3.92 Å from the Mg and 1.31 Å from the Si. Those two atoms are 2.95 Å apart.", "energy_eV": {"HSE06": 28896.877}, "of_which_Kumagai_Oba_correction_eV": 1.072, "nearest_atoms": ["Mg -1.59 -1.60 -0.25", "Si 0.38 0.46 0.50", "O 0.34 -0.25 -0.93", "O 1.66 0.09 1.46", "O -0.14 1.97 0.89", "O -0.76 -0.40 1.39", "O -2.84 -2.56 1.05", "O -2.37 0.14 -0.99", "O -0.38 -2.84 -1.46", "O -3.12 -2.65 -1.53", "O 3.04 -0.02 -1.17", "O 2.43 2.67 -1.61", "O 2.52 2.60 1.12", "O -0.15 -2.95 1.13", "O -0.57 2.36 -1.65", "Zr 0.90 -1.71 2.39"], "next_state_found": {"method": "HSE06", "higher_by_eV": {"HSE06": 0.11}, "net_spin_μB": 0, "structure": "One Mg lies on a 7-fold site of Hf, with 6 O at 1.99 to 2.18 Å. One Si lies 0.79 Å from a 7-fold site of Hf, with 4 O at 1.64 to 1.70 Å. Those two atoms are 3.18 Å apart."}}, {"method": "HSE06", "charge": -3, "stable_for_fermi_levels_eV": null, "net_spin_μB": 1, "structure": "One Mg lies on a 7-fold site of Hf, with 7 O at 2.10 to 2.59 Å. One Si lies 0.71 Å from a 7-fold site of Hf, with 3 O at 1.66 to 1.69 Å. Those two atoms are 3.19 Å apart. Its largest moments, in μB, are 0.60 on Si.", "energy_eV": {"HSE06": 28902.234}, "of_which_Kumagai_Oba_correction_eV": 1.782}, {"method": "HSE06", "charge": -4, "stable_for_fermi_levels_eV": [5.27, 5.58], "net_spin_μB": 0, "structure": "One Si lies between the sites, with 3 O at 1.65 to 1.69 Å, 1 Zr at 2.65 Å and 1 Mg at 2.91 Å. One Mg lies on a 7-fold site of Hf, with 7 O at 2.08 to 2.70 Å and 1 Si at 2.91 Å. A 7-fold site of Hf is empty, 1.57 Å from the Si and 3.94 Å from the Mg. Those two atoms are 2.91 Å apart.", "energy_eV": {"HSE06": 28907.423}, "of_which_Kumagai_Oba_correction_eV": 2.612, "nearest_atoms": ["Si -0.82 -0.12 0.08", "Mg 1.83 -1.31 0.03", "O 0.58 0.16 -0.76", "O -1.99 0.06 -1.08", "O -0.51 0.49 1.63", "O 3.39 -0.25 -0.85", "O 2.18 -0.23 1.80", "O 2.94 -2.66 1.21", "O 2.71 -2.70 -1.38", "O 0.32 -2.37 1.15", "O -2.54 2.48 1.21", "O 0.18 2.90 -1.45", "O 0.31 2.93 1.27", "O -2.79 2.66 -1.50", "Zr -1.36 -1.36 2.35", "O -0.10 -2.38 -1.51", "O -3.17 -0.31 1.77"], "next_state_found": {"method": "HSE06", "higher_by_eV": {"HSE06": 0.17}, "net_spin_μB": 0, "structure": "One Mg lies on a 7-fold site of Hf, with 7 O at 2.06 to 2.62 Å. One Si lies 0.57 Å from a 7-fold site of Hf, with 3 O at 1.75 to 1.83 Å. Those two atoms are 3.30 Å apart."}}, {"method": "HSE06", "charge": -5, "stable_for_fermi_levels_eV": null, "net_spin_μB": 1, "structure": "One Mg lies on a 7-fold site of Hf, with 6 O at 1.96 to 2.16 Å. One Si lies 0.87 Å from a 7-fold site of Hf, with 3 O at 1.69 to 1.73 Å and 1 Zr at 2.69 Å. Those two atoms are 3.16 Å apart. Of the host's other atoms, these have drawn together: Zr–O from 3.23 to 2.70 Å. Its largest moments, in μB, are 0.44 on Zr.", "energy_eV": {"HSE06": 28913.174}, "of_which_Kumagai_Oba_correction_eV": 3.602}, {"method": "HSE06", "charge": -6, "stable_for_fermi_levels_eV": null, "net_spin_μB": 0, "structure": "One Mg lies on a 7-fold site of Hf, with 6 O at 2.00 to 2.15 Å. One Si lies 0.86 Å from a 7-fold site of Hf, with 3 O at 1.72 to 1.73 Å and 1 Zr at 2.61 Å. Those two atoms are 3.13 Å apart. Of the host's other atoms, these have drawn together: Zr–O from 3.23 to 2.44 Å.", "energy_eV": {"HSE06": 28918.842}, "of_which_Kumagai_Oba_correction_eV": 4.681}, {"method": "HSE06", "charge": -7, "stable_for_fermi_levels_eV": null, "net_spin_μB": 1, "structure": "One Mg lies on a 7-fold site of Hf, with 7 O at 2.06 to 2.62 Å. One Si lies 0.63 Å from a 7-fold site of Hf, with 3 O at 1.69 to 1.78 Å. Those two atoms are 3.48 Å apart. Of the host's other atoms, these have drawn together: Hf–O from 3.28 to 2.55 Å. Its largest moments, in μB, are 0.35 on Zr and 0.25 on Zr.", "energy_eV": {"HSE06": 28924.958}, "of_which_Kumagai_Oba_correction_eV": 5.83}, {"method": "HSE06", "charge": -8, "stable_for_fermi_levels_eV": null, "net_spin_μB": 0, "structure": "One Mg lies on a 7-fold site of Hf, with 7 O at 2.05 to 2.63 Å. One Si lies 0.62 Å from a 7-fold site of Hf, with 3 O at 1.69 to 1.83 Å. Those two atoms are 3.53 Å apart. Of the host's other atoms, these have drawn together: Hf–O from 3.28 to 2.57 Å.", "energy_eV": {"HSE06": 28931.16}, "of_which_Kumagai_Oba_correction_eV": 7.094}], "search": {"charges_tried": [-8, -7, -6, -5, -4, -3, -2, -1, 0, 1, 2], "r2SCAN_relaxations_in_the_small_cell": 611, "r2SCAN_relaxations_in_the_main_cell": 86, "HSE06_relaxations": 62}, "host_crystal": {"lattice": "relaxed in r²SCAN", "primitive_cell_Å": ["0.0000 5.0513 0.0000", "-0.0078 0.0000 5.0786", "5.2656 0.0000 -0.0080"], "atoms_Å": ["Hf 0.1747 1.1744 0.0010", "Zr 5.1052 3.8692 2.5347", "Zr 2.4724 1.1821 2.5387", "Hf 2.8075 3.8769 -0.0031", "O 0.6838 2.1651 1.8207", "O 4.5383 2.8609 4.3656", "O 1.9054 2.1904 4.3696", "O 3.3166 2.8862 1.8166", "O 1.2180 4.8622 3.8199", "O 4.0558 0.1906 1.2611", "O 1.4230 4.8608 1.2651", "O 3.8508 0.1891 3.8159"], "static_permittivity_in_r2SCAN_xx_yy_zz": [20.5, 25.8, 24.5], "supercells": {"small": {"atoms": 96, "nearest_image_Å": 10.5}, "main": {"atoms": 144, "nearest_image_Å": 12.5, "matrix": [[-2, 1, -1], [1, -2, -1], [-1, -2, 1]], "k_point": [0.188, 0.187, -0.25]}, "large": {"atoms": 312, "nearest_image_Å": 16}}}, "notes_on_the_results": {"notes_with_values_in_HSE06_unless_they_name_another_method": ["Mg_Hf–Si_Hf(+1) has more of the host's atoms off their sites than at -2, so its further carriers may be held by the rearranged host as much as by the defect.", "Mg_Hf–Si_Hf(+1) wasn't searched in full, and its shape wasn't carried to further charges.", "Mg_Hf–Si_Hf(0) has more of the host's atoms off their sites than at -2, so its further carriers may be held by the rearranged host as much as by the defect.", "Mg_Hf–Si_Hf(-4) has more electrons than such parts usually hold, near the conduction band, so some may be the host's own.", "Mg_Hf–Si_Hf(-4) has a charge correction of 2.6 eV, so its energy is less sure.", "Mg_Hf–Si_Hf(+2) has a state in which atoms of the host have joined or left their sites to take the further holes, which isn't counted. It would lie under the less positive charges for a Fermi level below 0.95 eV.", "Mg_Hf(+1) has more of the host's atoms off their sites than at -2, so its further carriers may be held by the rearranged host as much as by the defect.", "Mg_Hf(+1) wasn't searched in full, and its shape wasn't carried to further charges or to pairs, so a pair's binding against it may be too weak.", "Mg_Hf(0) has more of the host's atoms off their sites than at -2, so its further carriers may be held by the rearranged host as much as by the defect.", "Mg_Hf(+2) has a state in which atoms of the host have joined or left their sites to take the further holes, which isn't counted. It would lie under the less positive charges for a Fermi level below 1.08 eV.", "Si_Hf(-2) has more electrons than such parts usually hold, near the conduction band, so some may be the host's own.", "As the cell gives it, Si_Hf would also take the charge -4 within 0.5 eV of the conduction band. That isn't counted, as those electrons may be the host's own, and so may those of any level as near to that band.", "Si_Hf(-6) has a state in which atoms of the host have left their sites, which isn't counted, whether the host or a guest holds the further electrons. It would lie under the more positive charges for a Fermi level above 5.48 eV.", "Si_Hf(-4) has a state in which atoms of the host have left their sites, which isn't counted, whether the host or a guest holds the further electrons. It would lie under the more positive charges for a Fermi level above 5.45 eV.", "Si_Hf(-3) has a state in which atoms of the host have left their sites, which isn't counted, whether the host or a guest holds the further electrons. It would lie under the more positive charges for a Fermi level above 5.38 eV.", "In HSE06 the host traps a hole by itself, 0.34 eV from the band's edge, so a further one that a defect holds no more than 0.05 eV deeper isn't counted."]}, "run_times": ["search of many r²SCAN relaxations, four at a time, in the small cell, 14 runs (96 atoms): 1,574 to 4,316 s each on 16 vCPUs (AMD EPYC).", "r²SCAN relaxation, in the main cell, 87 runs: 76 to 548 s each on 8 vCPUs (AMD EPYC, Intel Xeon).", "HSE06 band edges, in the primitive cell (12 atoms): 27 s on 32 vCPUs (AMD EPYC).", "r²SCAN band edges, in the primitive cell, 2 runs (12 atoms): 9 to 48 s each on 32 vCPUs (AMD EPYC).", "HSE06 relaxation, in the main cell, 63 runs: 7 to 28 s each on one H100.", "r²SCAN relaxation, in the large cell: 78 s on 32 vCPUs (AMD EPYC).", "r²SCAN relaxation, in the large cell, 7 runs: 7 to 17 s each on one H100.", "PBE0 relaxation, in the main cell, 8 runs: 6 to 11 s each on one H100.", "PBE0 band edges, in the primitive cell (12 atoms): 24 s on 32 vCPUs (AMD EPYC)."]}